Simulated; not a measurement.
{"material": "ZrO2 with Ce on 12.5% of the cation sites, with the dopants filling adjacent cation planes in turn, normal to the polar phase's c axis, stress-free", "series": ["ZrO2 with 4 Ce on cation sites, in a cell of 32 formula units, stress-free: the dopants' arrangement changes", "ZrO2 with 4 X on cation sites, in a cell of 32 formula units, with the dopants filling adjacent cation planes in turn, normal to the polar phase's c axis, stress-free: the element X changes", "ZrO2 with n Ce on cation sites, in a cell of 32 formula units, with the dopants filling adjacent cation planes in turn, normal to the polar phase's c axis, stress-free: the number n changes"], "method": "Plane-wave PAW DFT in our DFT code, with static nuclei, in a neutral periodic cell of 32 formula units, Zr28Ce4O64. Structures were searched with the learned potential PET-MAD, which also proposed the steps, and relaxed on r²SCAN+rVV10's forces at the k-point (¼, ¼, ¼). Values in r²SCAN, PBEsol and LDA are each relaxed again in that functional, on its own lattice, and HSE06's are single points on the r²SCAN+rVV10 structures. Energies, gaps and charges are taken on four k-points that include Γ, after a search for lower electronic states, which also tries spin in the main method, and in the others if the gap is narrow. A gap is between the last filled and the first empty level there, a defect's included. The smooth cutoff is centred at 570 eV, or 510 eV in HSE06. The cell's edges are free and its angles held, but for the monoclinic phase's own. The polar phase's long axis is a, its polar and spacer layers alternate along b, and its polar axis is c. Space groups are those of the pure oxides. Each phase was tested for a plateau by relaxing its atoms further, towards 0.001 eV/Å, and then its cell if they moved, and any fall of over 0.5 meV per formula unit was kept. Coordinations are Hoppe's effective ones, with their weighted bond lengths. The search for the tetragonal phase leans against forms in which Hf and Zr lose their eighth bond, and of two searches for a sevenfold phase, one that keeps it whole is preferred to one that half collapses. Two cells' levels are lined up by the mean electrostatic potential at their O atoms. There is no vibrational, surface or interface energy.", "known_errors": ["The checks against measurements give mean differences, for r²SCAN+rVV10 unless another method is named. Our marks were set beforehand. A value's is in brackets, and changes between compositions or stresses have to be within 50% of their size, with 80% going the right way.", "The polar phase's lattice constants, against measured ones of HfO2 with Ce, Y or Zr and of ZrO2: 0.6% off on 16 values (mark 1%). This met our marks.", "The HSE06 gap, against a film of Hf0.5Zr0.5O2: 6% too high on 1 value (mark 10%). This met our marks.", "The tetragonal phase's energy over the monoclinic's at 0 K, against the heats of that change in hot HfO2 and ZrO2: 28% too high on 2 values (mark 30%); the change is 98% off. This missed our marks.", "Whether the dopants with which one lab found a high remanent polarisation (Y, La, Sr, Ba, Nd, Sm and Er) favour polar over monoclinic HfO2, at 6.25%, more than those with a low one (Al, Ga, In, Mg, Co and Ni): 42 of 42 pairs go the right way. This met our marks. The order within either group wasn't tested.", "Which way HfO2's phases move with more Y, Sr, Ba, Mg or Ce, against experiment: 5 of 6 go the right way. This met our marks. The wrong one is Mg's.", "Other dopants weren't checked, nor the effects of vacancies or strain.", "VASP's r²SCAN+rVV10 differs by 6% on 23 energies (of 36 meV per formula unit on average).", "In undoped crystals, on 33 energies (of 47 meV per formula unit on average), the differences from the RPA are 6% for r²SCAN+rVV10, 33% for r²SCAN, 13% for PBEsol, 35% for LDA and 50% for HSE06.", "A doped cell's stress-free phases are searched twice, the second time harder. So a lower form may remain.", "Another quasi-random arrangement of the dopants changed 84 energies between phases by 24% on average, and 28 meV per formula unit at most."], "energy_over_the_polar_phase_meV_per_formula_unit": {"monoclinic (P2₁/c)": {"r²SCAN+rVV10": -7.5, "r²SCAN": -23.9, "PBEsol": -25.9, "LDA": -9.9, "HSE06": -35.8, "methods_agree_on_the_sign": "yes"}, "antipolar orthorhombic (Pbca)": {"r²SCAN+rVV10": -10.0, "r²SCAN": -5.9, "PBEsol": -7.5, "LDA": -9.1, "HSE06": -2.3, "methods_agree_on_the_sign": "yes"}, "tetragonal (P4₂/nmc)": {"r²SCAN+rVV10": 1.1, "r²SCAN": 6.5, "PBEsol": -1.4, "LDA": -19.5, "HSE06": 9.2, "methods_agree_on_the_sign": "no"}}, "lowest_of_these": {"r²SCAN+rVV10": "antipolar", "r²SCAN": "monoclinic", "PBEsol": "monoclinic", "LDA": "tetragonal", "HSE06": "monoclinic"}, "changes": {"from": "ZrO2 with Ce on 12.5% of the cation sites, stress-free", "the polar phase's own energy, in meV per formula unit": {"r²SCAN+rVV10": 1.8, "r²SCAN": 1.8, "PBEsol": 1.6, "LDA": 1.4, "HSE06": 1.2, "methods_agree_on_the_sign": "too close to tell"}, "the monoclinic (P2₁/c) phase's energy over the polar phase's, in meV per formula unit": {"r²SCAN+rVV10": -0.2, "r²SCAN": 1.4, "PBEsol": 1.7, "LDA": 1.9, "HSE06": 6.9, "methods_agree_on_the_sign": "too close to tell"}, "the antipolar orthorhombic (Pbca) phase's energy over the polar phase's, in meV per formula unit": {"r²SCAN+rVV10": -5.4, "r²SCAN": -5.3, "PBEsol": -5.6, "LDA": -5.7, "HSE06": -4.2, "methods_agree_on_the_sign": "yes"}, "the tetragonal (P4₂/nmc) phase's energy over the polar phase's, in meV per formula unit": {"r²SCAN+rVV10": -6.1, "r²SCAN": -6.7, "PBEsol": -5.5, "LDA": -3.4, "HSE06": -5.6, "methods_agree_on_the_sign": "yes"}, "the polar phase's gap, in eV": {"r²SCAN+rVV10": 0.02, "r²SCAN": 0.01, "PBEsol": 0.01, "LDA": 0.02, "HSE06": 0.0, "methods_agree_on_the_sign": "too close to tell"}, "the polar phase's last filled and first empty levels, in eV": {"HSE06": [0.01, 0.01]}}, "phases": {"polar orthorhombic (Pca2₁)": {"search": "PET-MAD relaxed 51 starts, of which 51 kept this phase, and r²SCAN+rVV10 refined 2.", "r²SCAN+rVV10": {"a_b_c_A": [5.305, 5.118, 5.138], "volume_per_cation_site_A3": 34.87, "by_element": {"Ce": {"coordination": 6.8, "bond_A": 2.271, "bader_charge_e": 2.41}, "Zr": {"coordination": 6.7, "bond_A": 2.15, "bader_charge_e": 2.69}, "O": {"coordination": 3.4, "bond_A": 2.16, "bader_charge_e": -1.33}}, "mean_anion_shifts_from_fluorite_A": {"tetragonal_along_a": 0.343, "polar_along_c": 0.261, "antipolar_along_c": 0.259}, "rms_shift_from_the_pure_phase_A": 0.1}, "r²SCAN": {"a_b_c_A": [5.322, 5.128, 5.152]}, "PBEsol": {"a_b_c_A": [5.288, 5.107, 5.125]}, "LDA": {"a_b_c_A": [5.241, 5.075, 5.087]}, "gap_eV": {"r²SCAN+rVV10": 2.32, "r²SCAN": 2.28, "PBEsol": 2.04, "LDA": 2.1, "HSE06": 3.87}}, "monoclinic (P2₁/c)": {"search": "PET-MAD relaxed 51 starts, of which 51 kept this phase, and r²SCAN+rVV10 refined 2.", "r²SCAN+rVV10": {"a_b_c_A": [5.326, 5.173, 5.283], "angles_deg": [90.0, 90.0, 98.7], "volume_per_cation_site_A3": 35.97, "by_element": {"Ce": {"coordination": 6.8, "bond_A": 2.26, "bader_charge_e": 2.4}, "Zr": {"coordination": 6.7, "bond_A": 2.148, "bader_charge_e": 2.68}, "O": {"coordination": 3.4, "bond_A": 2.159, "bader_charge_e": -1.32}}}, "r²SCAN": {"a_b_c_A": [5.389, 5.209, 5.262], "angles_deg": [90.0, 90.0, 99.1]}, "PBEsol": {"a_b_c_A": [5.346, 5.181, 5.252], "angles_deg": [90.0, 90.0, 99.3]}, "LDA": {"a_b_c_A": [5.278, 5.134, 5.229], "angles_deg": [90.0, 90.0, 99.1]}, "gap_eV": {"r²SCAN+rVV10": 2.37, "r²SCAN": 2.34, "PBEsol": 2.1, "LDA": 2.15, "HSE06": 3.93}, "last_filled_and_first_empty_levels'_shifts_from_the_polar_phase_eV": {"HSE06": [-0.07, -0.01]}}, "antipolar orthorhombic (Pbca)": {"search": "PET-MAD relaxed 51 starts, of which 51 kept this phase, and r²SCAN+rVV10 refined 2.", "r²SCAN+rVV10": {"a_b_c_A": [5.293, 5.091, 5.135], "volume_per_cation_site_A3": 34.59, "by_element": {"Ce": {"coordination": 6.8, "bond_A": 2.271, "bader_charge_e": 2.41}, "Zr": {"coordination": 6.8, "bond_A": 2.154, "bader_charge_e": 2.69}, "O": {"coordination": 3.4, "bond_A": 2.163, "bader_charge_e": -1.33}}}, "r²SCAN": {"a_b_c_A": [5.302, 5.105, 5.15]}, "PBEsol": {"a_b_c_A": [5.278, 5.082, 5.123]}, "LDA": {"a_b_c_A": [5.238, 5.049, 5.083]}, "gap_eV": {"r²SCAN+rVV10": 2.41, "r²SCAN": 2.36, "PBEsol": 2.14, "LDA": 2.2, "HSE06": 3.98}, "last_filled_and_first_empty_levels'_shifts_from_the_polar_phase_eV": {"HSE06": [-0.11, 0.0]}}, "tetragonal (P4₂/nmc)": {"search": "PET-MAD relaxed 51 starts, of which 51 kept this phase, and r²SCAN+rVV10 refined 2.", "r²SCAN+rVV10": {"a_b_c_A": [5.232, 5.132, 5.127], "volume_per_cation_site_A3": 34.42, "by_element": {"Ce": {"coordination": 7.8, "bond_A": 2.305, "bader_charge_e": 2.42}, "Zr": {"coordination": 6.6, "bond_A": 2.157, "bader_charge_e": 2.69}, "O": {"coordination": 3.4, "bond_A": 2.175, "bader_charge_e": -1.33}}, "rms_shift_from_the_pure_phase_A": 0.09, "share_of_Hf_and_Zr_with_eight_bonds_of_those_that_vacancies_allow": 1}, "r²SCAN": {"a_b_c_A": [5.261, 5.143, 5.138]}, "PBEsol": {"a_b_c_A": [5.205, 5.119, 5.112]}, "LDA": {"a_b_c_A": [5.138, 5.082, 5.075]}, "gap_eV": {"r²SCAN+rVV10": 2.56, "r²SCAN": 2.51, "PBEsol": 2.27, "LDA": 2.33, "HSE06": 4.06}, "last_filled_and_first_empty_levels'_shifts_from_the_polar_phase_eV": {"HSE06": [-0.18, 0.01]}}, "non-polar orthorhombic (Pbcn)": {"search": "PET-MAD relaxed 27 starts, of which 0 kept this phase, and r²SCAN+rVV10 refined 2.", "not_found": "In r²SCAN+rVV10 it relaxed to a structure nearer to the tetragonal phase. It ended 0.09 Å rms from the pure tetragonal phase, with 0 atoms over 0.7 Å from its sites, and 6% of the way to the polar phase. That end lies at +1.1 meV per formula unit from the polar phase."}}, "r²SCAN+rVV10_structure_of_the_polar_phase": {"cell_A": [[10.61, 0.0, 0.0], [0.0, 10.235, 0.0], [0.0, 0.0, 10.276]], "fractional_positions": {"Ce": "0.0122 0.0043 0.0037; 0.5030 0.4994 0.0041; 0.7598 0.2503 0.0071; 0.7570 0.7442 0.0023", "Zr": "0.0163 0.0071 0.5008; 0.9913 0.2459 0.2562; 0.9856 0.2424 0.7487; 0.0178 0.5107 0.9975; 0.0182 0.5079 0.5007; 0.9878 0.7387 0.2535; 0.9855 0.7383 0.7453; 0.2381 0.0078 0.2531; 0.2351 0.0084 0.7456; 0.2640 0.2390 0.9954; 0.2653 0.2424 0.4990; 0.2355 0.5093 0.2482; 0.2348 0.5076 0.7487; 0.2651 0.7445 0.9992; 0.2671 0.7420 0.5004; 0.5119 0.0078 0.9965; 0.5169 0.0077 0.4998; 0.4844 0.2375 0.2503; 0.4848 0.2394 0.7421; 0.5145 0.5079 0.5000; 0.4852 0.7440 0.2522; 0.4846 0.7430 0.7472; 0.7359 0.0085 0.2540; 0.7355 0.0106 0.7460; 0.7684 0.2422 0.5007; 0.7369 0.5079 0.2580; 0.7352 0.5106 0.7433; 0.7663 0.7426 0.5005", "O": "0.1401 0.1466 0.1311; 0.1171 0.1412 0.3783; 0.1359 0.1431 0.6241; 0.1220 0.1504 0.8714; 0.0758 0.4077 0.1761; 0.1830 0.4055 0.4225; 0.0691 0.4095 0.6765; 0.1873 0.4119 0.9277; 0.1351 0.6451 0.1250; 0.1178 0.6416 0.3762; 0.1373 0.6421 0.6241; 0.1143 0.6436 0.8738; 0.0791 0.9032 0.1891; 0.1863 0.9091 0.4325; 0.0674 0.9084 0.6786; 0.1876 0.9059 0.9213; 0.3842 0.1094 0.1240; 0.3669 0.1083 0.3751; 0.3855 0.1069 0.6219; 0.3632 0.0999 0.8733; 0.3331 0.3544 0.1642; 0.4328 0.3428 0.4225; 0.3174 0.3430 0.6715; 0.4269 0.3295 0.9142; 0.3776 0.6167 0.1312; 0.3656 0.6073 0.3771; 0.3867 0.6075 0.6251; 0.3575 0.6147 0.8710; 0.3251 0.8497 0.1741; 0.4335 0.8438 0.4251; 0.3193 0.8432 0.6744; 0.4367 0.8387 0.9272; 0.6280 0.1299 0.1297; 0.6165 0.1423 0.3760; 0.6370 0.1424 0.6221; 0.6064 0.1407 0.8692; 0.5894 0.3865 0.1741; 0.6847 0.4094 0.4317; 0.5670 0.4066 0.6732; 0.6807 0.4146 0.9144; 0.6288 0.6324 0.1362; 0.6154 0.6426 0.3781; 0.6355 0.6431 0.6221; 0.6127 0.6443 0.8666; 0.5800 0.8945 0.1680; 0.6828 0.9070 0.4255; 0.5682 0.9082 0.6733; 0.6824 0.9213 0.9216; 0.8833 0.1137 0.1370; 0.8668 0.1069 0.3792; 0.8870 0.1081 0.6241; 0.8651 0.1095 0.8681; 0.8319 0.3496 0.1930; 0.9371 0.3408 0.4343; 0.8189 0.3419 0.6775; 0.9407 0.3432 0.9266; 0.8875 0.6052 0.1287; 0.8675 0.6082 0.3767; 0.8860 0.6076 0.6211; 0.8703 0.5973 0.8688; 0.8341 0.8521 0.1814; 0.9354 0.8398 0.4317; 0.8166 0.8413 0.6766; 0.9334 0.8339 0.9172"}}, "run_times": ["one phase's search with PET-MAD, and its r²SCAN+rVV10 relaxations in our DFT code, 10 runs (96 atoms): 132 to 732 s each on 8 vCPUs (AMD EPYC, AMD EPYC 9755, Intel Xeon).", "tighter r²SCAN+rVV10 relaxations of the phases in our DFT code, 4 runs (96 atoms): 55 to 82 s each on 8 vCPUs (Intel Xeon).", "r²SCAN+rVV10 single points in our DFT code, with a search for lower electronic states and Bader charges (96 atoms): 1,240 s on 8 vCPUs (AMD EPYC).", "the phases, bands and saddle relaxed again in r²SCAN, in our DFT code, with steps from PET-MAD (96 atoms): 2,089 s on 8 vCPUs (Intel Xeon).", "tighter r²SCAN relaxations of the phases in our DFT code (96 atoms): 268 s on 8 vCPUs (Intel Xeon).", "r²SCAN single points in our DFT code, with a search for lower electronic states (96 atoms): 617 s on 8 vCPUs (Intel Xeon).", "the phases, bands and saddle relaxed again in PBEsol, in our DFT code, with steps from PET-MAD (96 atoms): 932 s on 8 vCPUs (AMD EPYC).", "tighter PBEsol relaxations of the phases in our DFT code (96 atoms): 189 s on 8 vCPUs (Intel Xeon).", "PBEsol single points in our DFT code, with a search for lower electronic states (96 atoms): 371 s on 8 vCPUs (Intel Xeon).", "the phases, bands and saddle relaxed again in LDA, in our DFT code, with steps from PET-MAD (96 atoms): 1,537 s on 8 vCPUs (Intel Xeon).", "tighter LDA relaxations of the phases in our DFT code (96 atoms): 148 s on 8 vCPUs (Intel Xeon).", "LDA single points in our DFT code, with a search for lower electronic states (96 atoms): 681 s on 8 vCPUs (Intel Xeon).", "HSE06 single points in our DFT code, with a search for lower electronic states (96 atoms): 2,767 s on 16 vCPUs (AMD EPYC)."]}